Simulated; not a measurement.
{"formula": "MnSb2O6Se", "space_group": "C2/c", "property": "refractive index and optical absorption", "method": {"name": "r²SCAN+U by independent particles, moved to HSE06's gap, without excitons, local fields, phonons or spin–orbit coupling", "program": "dft", "known_error": "We have no test on magnets, and in our tests on 54 other crystals with direct gaps over 1.2 eV, it missed the refractive index measured below the gap by 3% on average."}, "notes": ["In a magnet one shift for all transitions is crude, and those within an ion's own shell, which colour many such crystals, are missing. If p, d or f levels of Sb form a band edge, spin–orbit coupling mixes them, which can brighten a weak or forbidden transition, though not one that parity forbids, and can shrink the spread between polarisations.", "The onsets share the error of HSE06's gap. In our tests on eight chalcogenides of divalent manganese, HSE06 missed the measured gap by 0.3 eV on average, and was about 1 eV too narrow in the one oxide.", "The remaining notes are on the crystal's structure and ground state.", "In our tests on oxides, the gap in r²SCAN with a U missed measured ones by 0.5 eV on average, and was about as often too wide as too narrow.", "r²SCAN+U can choose the wrong magnetic order, or give one to a crystal that really has none."], "structure": {"cell": {"a": 9.287, "b": 5.969, "c": 11.219, "beta": 103.62}, "sites": [["Mn", "4c", 0.25, 0.25, 0], ["Sb", "8f", 0.1182, 0.2223, 0.5728], ["O", "8f", 0.0607, 0.1494, 0.0775], ["O", "8f", 0.1423, 0.021, 0.8093], ["O", "8f", 0.194, 0.428, 0.4457], ["Se", "4e", 0, 0.1517, 0.25]], "relaxed_in": "r²SCAN+U (U = 1.7 eV on Mn)", "starting_structure": "a calculated one from the Open Quantum Materials Database"}, "values": {"refractive_index_at_long_wavelengths": 2.11, "electronic_permittivity": 4.47, "refractive_index_at_589_nm": 2.19, "refractive_index_at_589_nm_by_polarisation": {"along b": 2.11, "at 49° from a": 2.21, "at 36° from c": 2.23}, "birefringence_at_long_wavelengths": 0.103, "birefringence_at_589_nm": 0.119, "abbe_number": 21, "onset_of_direct_absorption_at_1_per_μm_eV": 3.82, "onset_above_band_gap_eV": 0.61, "onset_of_direct_absorption_at_10_per_μm_eV": 4.16, "direct_absorption_at_589_nm_per_μm": 0, "efficiency_of_an_ideal_solar_cell_0.5_μm_thick_by_direct_absorption_percent": 0.8}, "ground_state": {"method": "r²SCAN+U", "program": "dft", "energy_above_hull_meV_per_atom": 284, "magnetic_order": "antiferromagnetic"}, "notes_on_the_results": {"notes": ["Every transition is moved up by 0.83 eV, which makes the least direct gap 3.24 eV, as in HSE06. The band gap in HSE06 is 3.21 eV, and without phonons nothing is absorbed between the two.", "The transition across r²SCAN+U's least direct gap is weak: its Kane energy 2|p|²/m is 0.05 eV, as a mean over polarisations. Several states lie at each end, and the Kane energy is summed over those at one end. The first transition at that point whose mean Kane energy is 1 eV or more lies 1.37 eV higher.", "Direct absorption that is under 1 per μm, but can still matter in a thick piece, begins at the least direct gap of 3.24 eV.", "Some polarisation reaches 1 per μm at 3.77 eV, and at 3.96 eV all of them do, a spread of 0.20 eV. The first polarisation lies at 33° from a and the last at 45° from a, 78° apart.", "Up to 10 eV, the mean ε₂, smoothed by 0.1 eV, has peaks of 1.4 at 4.2 eV, 6.4 at 6.7 eV and 7.1 at 7.9 eV."]}, "run_times": {"this_property": ["HSE06 single point with band energies (40 atoms, 12 k-points, bands at 6 k-points, spin-polarised): 63 s on 32 vCPUs (AMD EPYC).", "r²SCAN+U single point with independent-particle optics (40 atoms, 72 k-points, 340 bands, k·p interpolation between the k-points, spin-polarised): 3.1 min on 16 vCPUs (AMD EPYC).", "r²SCAN+U single point with independent-particle optics (40 atoms, 72 k-points, 1 k-point for the optics, 78 empty bands, spin-polarised): 2.2 min on 16 vCPUs (AMD EPYC).", "Together these used 2.0 vCPU-hours."]}}